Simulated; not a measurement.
{"formula": "CaCrP2O7", "space_group": "P-1", "property": "electronic permittivity and Born charges", "method": {"name": "HSE06 perturbation theory, with the ions held, on the structure from r²SCAN+U (U = 1 eV on Cr), in its magnetic order", "program": "dft", "known_error": "In our tests of HSE06 on 15 magnetic insulators, beside four in which it gave no value or didn't finish, the electronic permittivity was typically 6% from the measured one, and no crystal's mean error was much over 10%, except in two compounds of Eu, whose values were 20 and 51% too high."}, "notes": ["The indices and the reflectance, at normal incidence, hold well below the gap and above the vibrations, and the polarisability is by Clausius and Mossotti's relation. A single permittivity is a mean over directions, and the single index and the reflectance follow from the mean electronic permittivity. The principal indices are listed lowest first, and the birefringence is their spread.", "Tensors have x along a and y in the plane of a and b, and a Born tensor is that of the atom at its site's listed position, with a row for each direction of the field. An element's sites are numbered in the structure's order.", "The structure's stability wasn't tested in HSE06.", "The remaining notes are on the crystal's structure and ground state.", "In our tests on oxides, the gap in r²SCAN with a U missed measured ones by 0.5 eV on average, and was about as often too wide as too narrow.", "r²SCAN+U can choose the wrong magnetic order, or give one to a crystal that really has none."], "caution": "The crystal's structure or ground state is in some doubt; see the notes after the results.", "values": {"electronic_permittivity": 2.79, "refractive_index": 1.67, "principal_refractive_indices": [1.653, 1.673, 1.682], "birefringence": 0.029, "reflectance_below_the_gap": 0.063, "electronic_polarisability_Å3_per_formula_unit": 11.9, "electronic_permittivity_tensor": [[2.8, 0.01, 0], [0.01, 2.83, -0.01], [0, -0.01, 2.73]], "born_charges_e": [{"site": "Ca", "mean": 2.51, "tensor": [[2.47, 0, -0.22], [0, 2.64, 0.03], [-0.07, 0.05, 2.42]]}, {"site": "Cr", "mean": 2.29, "tensor": [[2.55, 0.12, 0.05], [0.02, 2.49, 0.07], [-0.02, 0.05, 1.82]]}, {"site": "P1", "mean": 3.63, "tensor": [[3.8, 0.04, -0.2], [-0.16, 3.45, 0.25], [-0.14, -0.24, 3.64]]}, {"site": "P2", "mean": 3.55, "tensor": [[3.42, -0.14, 0.03], [0.28, 3.72, -0.29], [-0.1, 0.18, 3.51]]}, {"site": "O1", "mean": -1.73, "tensor": [[-2.55, -0.5, 0.04], [-0.34, -1.62, 0.05], [0.04, 0.14, -1.02]]}, {"site": "O2", "mean": -1.72, "tensor": [[-1.36, 0.09, 0.24], [0.1, -2.22, -0.52], [0.19, -0.48, -1.56]]}, {"site": "O3", "mean": -1.8, "tensor": [[-1.35, 0.12, 0.77], [0.14, -1.15, -0.1], [0.79, -0.09, -2.89]]}, {"site": "O4", "mean": -1.68, "tensor": [[-1.51, -0.35, -0.21], [-0.53, -2.39, -0.26], [-0.34, -0.39, -1.15]]}, {"site": "O5", "mean": -1.72, "tensor": [[-2.28, 0.36, -0.17], [0.29, -1.41, 0.21], [-0.13, 0.29, -1.48]]}, {"site": "O6", "mean": -1.7, "tensor": [[-1.14, -0.07, -0.12], [-0.06, -2.26, 0.51], [-0.11, 0.52, -1.7]]}, {"site": "O7", "mean": -1.63, "tensor": [[-2.04, 0.32, -0.21], [0.24, -1.24, 0.06], [-0.09, -0.04, -1.6]]}]}, "structure": {"cell": {"a": 6.398, "b": 6.45, "c": 7.052, "alpha": 67.43, "beta": 84.96, "gamma": 82.29}, "sites": [["Ca", "2i", 0.151, 0.226, 0.353], ["Cr", "2i", 0.333, 0.3988, 0.7388], ["P", "2i", 0.1611, 0.7359, 0.2377], ["P", "2i", 0.3638, 0.8656, 0.8227], ["O", "2i", 0.0136, 0.4004, 0.7714], ["O", "2i", 0.0908, 0.8848, 0.3562], ["O", "2i", 0.2211, 0.8999, 0.0118], ["O", "2i", 0.2524, 0.7138, 0.7544], ["O", "2i", 0.3516, 0.5625, 0.3227], ["O", "2i", 0.357, 0.109, 0.6641], ["O", "2i", 0.4169, 0.2329, 0.1031]], "relaxed_in": "r²SCAN+U (U = 1 eV on Cr)", "starting_structure": "a calculated one from the Materials Project"}, "ground_state": {"method": "r²SCAN+U", "program": "dft", "energy_above_hull_meV_per_atom": 26, "magnetic_order": "ferromagnetic", "kind_of_order_is_decided_in_this_method": false}, "notes_on_the_results": {"notes": ["The remaining notes are on the crystal's structure and ground state.", "Another structure of this formula, a measured one (COD 1534853) in space group P-1 too but with its atoms arranged differently, lies 10 meV per atom below the crystal.", "The magnetic order is undecided, since the lowest states are too close to rank with confidence."]}, "run_times": {"this_property": ["HSE06 single point (22 atoms, 3×3×3 k-mesh, spin-polarised): 3.5 min on 16 vCPUs (AMD EPYC).", "HSE06 DFPT permittivity and Born charges with their ground state (22 atoms, 3×3×3 k-mesh, spin-polarised): 16 min on 32 vCPUs (AMD EPYC).", "Together these used 9.4 vCPU-hours."]}}